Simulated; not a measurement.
{"formula": "C12H8CuN4S2", "space_group": "C2/c", "property": "effective masses", "method": {"name": "r²SCAN+rVV10 without spin–orbit coupling or phonons, as the bare bands' conductivity masses, averaged over each edge's carriers at 300 K", "program": "The DFT code and BoltzTraP2 26.3.1"}, "notes": ["A carrier's mass is the harmonic mean over directions.", "The distance to the next band is the least at one k-point, among the states within 0.1 eV of the edge.", "A density-of-states mass is that of one band with both spins which would hold as many carriers.", "The moments are held in their order, which a real crystal may have lost at 300 K. Another order, even of nearly the same energy, can halve or double a heavy mass.", "Values are capped at 50 mₑ. A heavier mass is only rough, and the interpolation's noise can make it far too light.", "Coordinates of k are in the reciprocal axes of the conventional cell.", "The remaining notes are on the crystal's structure and ground state.", "Without a U, the gap in r²SCAN+rVV10 of a compound with moments on an open d shell can be several times too narrow.", "r²SCAN+rVV10 can choose the wrong magnetic order, or give one to a crystal that really has none."], "caution": "Some of these results are doubtful; see the notes after them.", "values": {"electron_mass_mₑ": "over 50", "electron_masses_by_direction_mₑ": {"at 17° from the normal to the ab plane": 41, "at 17° from a": "over 50", "along b": "over 50"}, "electron_density_of_states_mass_mₑ": 13, "effective_density_of_conduction_states_at_300_K_per_cm3": 1.1e+21, "conduction_bottom_at": "zone-boundary point k = (0, 1, 0)", "distance_to_the_next_conduction_band_of_its_spin_eV": 0.0, "distance_to_the_conduction_bottom_of_the_other_spin_eV": 0.77, "hole_mass_mₑ": 12, "hole_masses_by_direction_mₑ": {"along [10−1]": 6.4, "at 15° from [101]": 11, "along b": "over 50"}, "hole_density_of_states_mass_mₑ": 11, "effective_density_of_valence_states_at_300_K_per_cm3": 9.6e+20, "valence_top_at": "near k = (0.28, 0.08, −0.5)", "distance_to_the_next_valence_band_of_its_spin_eV": 0.0, "distance_to_the_valence_top_of_the_other_spin_eV": 0.02}, "structure": {"cell": {"a": 7.904, "b": 15.323, "c": 10.249, "beta": 93.5}, "sites": [["Cu", "4e", 0, 0.1033, 0.25], ["C", "8f", 0.0863, 0.2821, 0.2798], ["C", "8f", 0.0895, 0.2334, 0.6131], ["C", "8f", 0.1582, 0.1508, 0.6337], ["C", "8f", 0.1777, 0.3572, 0.3124], ["C", "8f", 0.1954, 0.0272, 0.9325], ["C", "8f", 0.1883, 0.3057, 0.646], ["N", "8f", 0.1325, 0.0201, 0.3533], ["N", "8f", 0.1532, 0.2021, 0.3021], ["H", "8f", 0.0386, 0.2419, 0.9289], ["H", "8f", 0.0852, 0.0929, 0.6088], ["H", "8f", 0.1226, 0.4212, 0.2961], ["H", "8f", 0.1419, 0.3716, 0.6305], ["S", "8f", 0.2212, 0.4064, 0.9592]], "relaxed_in": "r²SCAN+rVV10", "starting_structure": "a measured one from the Crystallography Open Database"}, "ground_state": {"method": "r²SCAN+rVV10", "program": "dft", "energy_above_hull_meV_per_atom": 237, "magnetic_order": "ferromagnetic", "kind_of_order_is_decided_in_this_method": false}, "notes_on_the_results": {"notes": ["Electrons, whose edge lies at the zone-boundary point k = (0, 1, 0): 41.4 mₑ at 17° from the normal to the ab plane, 110 at 17° from a and 160 along b, with a harmonic mean of 77. Their density-of-states mass, that of one band with both spins which would hold as many carriers as all their valleys do, is 12.5 mₑ. At the edge's own wavevector, the next band of its spin lies 0.04 eV higher. Among the states within 0.1 eV of the edge, that vertical distance falls to zero. The other spin's edge lies about 0.77 eV higher.", "Holes, whose edge lies at a point near k = (0.28, 0.08, −0.5): 6.42 mₑ along [10−1], 11.2 at 15° from [101] and 140 along b, with a harmonic mean of 11.9. Their density-of-states mass, that of one band with both spins which would hold as many carriers as all their valleys do, is 11.3 mₑ. At the edge's own wavevector, the next band of its spin lies 0.08 eV lower. Among the states within 0.1 eV of the edge, that vertical distance falls to zero. The other spin's edge lies about 0.02 eV lower.", "HSE06 puts the conduction bottom at zone-boundary point k = (0.5, 0.5, −0.5), so the electrons' masses may differ from these.", "HSE06 puts the valence top at zone-boundary point k = (0.5, 0.5, 0), so the holes' masses may differ from these.", "The gap of these bands, 1.39 eV, is well under HSE06's, 2.97, but HSE06 can overstate the gaps of such compounds, so either may be the nearer.", "A check of the slopes at some points suggests that the interpolation makes the holes about 8% too heavy.", "The remaining notes are on the crystal's structure and ground state.", "Its volume ends 6% smaller than in the measured structure from which it began. The calculation leaves out thermal and zero-point expansion.", "The magnetic order is undecided, since the lowest states are too close to rank with confidence."], "on_the_method": {"known_error": "We have no test on magnets or on crystals of molecules or on bands as narrow as its electrons' and holes', whose masses depend strongly on the functional, and whose real carriers often hop as small polarons."}}, "run_times": {"this_property": ["r²SCAN+rVV10 single point with band energies, 6 runs (54 atoms, 72 k-points, spin-polarised): from 41 s (bands at 2 k-points) to 4.0 min (bands at 320 k-points) on 16 vCPUs (Intel Xeon), summing to 13 min.", "BoltzTraP2, band interpolation and Boltzmann transport (54 atoms, 17 bands, 484 irreducible k-points): 5 s on 4 vCPUs (AMD EPYC).", "Together these used 3.6 vCPU-hours."]}}